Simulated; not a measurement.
{"formula": "SeS2", "space_group": "P1", "property": "effective masses", "method": {"name": "r²SCAN+rVV10 without spin–orbit coupling or phonons, as the bare bands' conductivity masses, averaged over each edge's carriers at 300 K", "program": "The DFT code and BoltzTraP2 26.3.1", "known_error": "In our tests against HSE06 with spin–orbit coupling, r²SCAN's mean masses were 8% off for the electrons of 12 semiconductors and 13% off for the holes of nine, which were mostly too light."}, "notes": ["A carrier's mass is the harmonic mean over directions.", "The distance to the next band is the least at one k-point, among the states within 0.1 eV of the edge.", "Coordinates of k are in the reciprocal axes of the conventional cell.", "The remaining notes are on the crystal's structure and ground state.", "The gap in r²SCAN+rVV10 is typically 20 to 30% too narrow, by our tests."], "structure": {"cell": {"a": 4.532, "b": 6.285, "c": 6.257, "alpha": 78.89, "beta": 88.56, "gamma": 69.65}, "sites": [["Se", "1a", 0, 0, 0], ["Se", "1a", 0.0176, 0.0066, 0.3744], ["S", "1a", 0.1636, 0.3077, 0.3815], ["S", "1a", 0.5703, 0.2996, 0.8747], ["S", "1a", 0.7155, 0.5695, 0.7451], ["S", "1a", 0.752, 0.5701, 0.4123]], "relaxed_in": "r²SCAN+rVV10", "starting_structure": "a calculated one from the Alexandria database"}, "values": {"electron_mass_mₑ": 0.74, "electron_masses_by_direction_mₑ": {"at 15° from c": 0.38, "at 6° from the normal to the bc plane": 0.96, "at 21° from the normal to the ac plane": 2.8}, "electron_density_of_states_mass_mₑ": 0.92, "effective_density_of_conduction_states_at_300_K_per_cm3": 2.2e+19, "conduction_bottom_at": "zone-boundary point k = (0, 0.5, 0.5)", "distance_to_the_next_conduction_band_eV": 0.65, "hole_mass_mₑ": 1.7, "hole_masses_by_direction_mₑ": {"at 28° from the normal to the bc plane": 0.94, "at 30° from c": 2.1, "at 20° from b": 5.0}, "hole_density_of_states_mass_mₑ": 3.3, "effective_density_of_valence_states_at_300_K_per_cm3": 1.5e+20, "valence_top_at": "zone-boundary point k = (0.5, 0.5, 0)", "distance_to_the_next_valence_band_eV": 0.09}, "ground_state": {"method": "r²SCAN+rVV10", "program": "dft", "energy_above_hull_meV_per_atom": 45, "magnetic_order": "none"}, "run_times": {"this_property": ["r²SCAN+rVV10 single point with band energies, 5 runs (6 atoms, 60 k-points): from 8 s (bands at 320 k-points) to 10 s (bands at 299 k-points) on 16 vCPUs (AMD EPYC), summing to 45 s.", "r²SCAN+rVV10 single point with band energies (6 atoms, 60 k-points, bands at 1 k-point): 5 s on 4 vCPUs (AMD EPYC).", "BoltzTraP2, band interpolation and Boltzmann transport (6 atoms, 3 bands, 703 irreducible k-points): 9 s on 4 vCPUs (Intel Xeon).", "Together these used 13 vCPU-minutes."]}}